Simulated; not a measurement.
{"formula": "MgVB14", "space_group": "Imma", "property": "magnetic ground state among collinear orders", "method": {"name": "r²SCAN", "program": "dft", "known_error": "On metals of V to Ni other than oxides and halides in our tests, it told rightly whether a magnet has a net moment or is an antiferromagnet in 82 of 96, made strong magnets' net moments 14% too large on average, and gave moments to 13 of 22 that have no magnetic order. Its competing phases and elements may have used any of our builds. Put on one zero, their energies agreed within 0.13 meV per atom in nine of ten, but about one magnetic run in fifty ended in another state."}, "notes": ["The moments are spins alone, and a site's is that within a sphere whose radius is about 0.4 of its atom's shortest bond.", "Plain r²SCAN's moments in the antiferromagnetic metals that we tested were about right where the measured ones are large, but 1 to 2 μB too high where those are about 2 μB or less. Plain r²SCAN also gives moments, small or large, to many metals that have no magnetic order."], "caution": "Some of these results are doubtful; see the notes after them.", "values": {"magnetic_order": "antiferromagnetic", "kind_of_order_is_decided_in_this_method": true, "net_moment_μB_per_formula_unit": 0.0, "site_moments_μB": {"V": [1.37, -1.37]}, "list_of_orders": [{"order": "the ground state's order (spins opposed in all of the V–V pairs at 2.95 Å and none at 6.57 Å)", "energy_meV_per_magnetic_atom": -126}, {"order": "spins opposed in all of the V–V pairs at 2.95 Å and all at 6.57 Å", "energy_meV_per_magnetic_atom": -103}, {"order": "spins opposed in all of the V–V pairs at 2.95 Å and half at 6.57 Å", "energy_meV_per_magnetic_atom": -101}, {"order": "spins opposed in half of the V–V pairs at 2.95 Å and half at 6.57 Å", "energy_meV_per_magnetic_atom": -34}, {"order": "parallel spins", "energy_meV_per_magnetic_atom": 0}]}, "structure": {"cell": {"a": 5.901, "b": 10.388, "c": 8.081}, "sites": [["Mg", "4e", 0, 0.25, 0.6452], ["V", "4c", 0.25, 0.25, 0.25], ["B", "8h", 0, 0.0845, 0.1751], ["B", "8h", 0, 0.1402, 0.3853], ["B", "8h", 0, 0.1677, 0.9724], ["B", "16j", 0.157, 0.0654, 0.8354], ["B", "16j", 0.2459, 0.0805, 0.0457]], "relaxed_in": "r²SCAN", "starting_structure": "a calculated one from the Alexandria database"}, "ground_state": {"method": "r²SCAN", "program": "dft", "energy_above_hull_meV_per_atom": 88}, "notes_on_the_results": {"notes": ["By their coarse meshes of k-points, the list's energies can be several meV off.", "Spins are opposed in all of the V–V pairs at 2.95 Å. The spins form alternating (100) layers, 3.0 Å apart.", "This is the lowest state found from eight collinear starts. The list's distances and energies, per V, are from rougher runs with fewer k-points, on the structure relaxed from parallel spins. With the two compared states relaxed and with the full k-points, this state lies 133 meV per V below parallel spins. The list leaves out further states, from +17.3 up."]}}